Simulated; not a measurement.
{"formula": "Gd3ScO6", "space_group": "R-3", "property": "electronic permittivity and Born charges", "method": {"name": "HSE06 perturbation theory, with the ions held, on the structure from r²SCAN, in its magnetic order", "program": "dft", "known_error": "In our tests of HSE06 on 15 magnetic insulators, beside four in which it gave no value or didn't finish, the electronic permittivity was typically 6% from the measured one, and no crystal's mean error was much over 10%, except in two compounds of Eu, whose values were 20 and 51% too high."}, "notes": ["The indices and the reflectance, at normal incidence, hold well below the gap and above the vibrations, and the polarisability is by Clausius and Mossotti's relation. A single permittivity is a mean over directions, and the single index and the reflectance follow from the mean electronic permittivity. The principal indices are listed lowest first, and the birefringence is their spread.", "Tensors have x along a and y in the plane of a and b, and a Born tensor is that of the atom at its site's listed position, with a row for each direction of the field. An element's sites are numbered in the structure's order.", "The structure's stability wasn't tested in HSE06.", "The remaining notes are on the crystal's structure and ground state.", "The gap in r²SCAN is typically 20 to 30% too narrow, by our tests.", "r²SCAN can choose the wrong magnetic order, or give one to a crystal that really has none."], "structure": {"cell": {"a": 9.583, "c": 11.068}, "sites": [["Gd", "18f", 0.0409, 0.267, 0.2056], ["Sc", "3a", 0, 0, 0], ["Sc", "3b", 0, 0, 0.5], ["O", "18f", 0.0276, 0.1845, 0.8814], ["O", "18f", 0.0281, 0.2074, 0.404]], "relaxed_in": "r²SCAN", "starting_structure": "a guess, made by putting other elements into another crystal's structure, and relaxing or resizing it with learned potentials"}, "values": {"electronic_permittivity": 3.78, "refractive_index": 1.95, "principal_refractive_indices": [1.929, 1.954, 1.954], "birefringence": 0.025, "reflectance_below_the_gap": 0.103, "electronic_polarisability_Å3_per_formula_unit": 16.9, "electronic_permittivity_tensor": [[3.82, 0, 0], [0, 3.82, 0], [0, 0, 3.72]], "born_charges_e": [{"site": "Gd", "mean": 3.73, "tensor": [[3.99, 0.08, 0.09], [0.1, 3.6, 0.04], [0.06, -0.09, 3.6]]}, {"site": "Sc1", "mean": 3.75, "tensor": [[3.42, -0.02, 0], [0.02, 3.42, 0], [0, 0, 4.41]]}, {"site": "Sc2", "mean": 3.79, "tensor": [[4.22, 0.15, 0], [-0.15, 4.22, 0], [0, 0, 2.92]]}, {"site": "O1", "mean": -2.51, "tensor": [[-2.69, 0.1, -0.17], [0.09, -2.88, 0.33], [-0.18, 0.36, -1.96]]}, {"site": "O2", "mean": -2.48, "tensor": [[-2.19, -0.02, -0.05], [0.01, -2.38, 0.34], [0.05, 0.33, -2.86]]}]}, "ground_state": {"method": "r²SCAN", "program": "dft", "energy_above_hull_meV_per_atom": 0, "magnetic_order": "antiferromagnetic"}, "run_times": {"this_property": ["HSE06 single point (20 atoms, 3×3×3 k-mesh, spin-polarised): 5.9 min on 16 vCPUs (Intel Xeon).", "HSE06 DFPT permittivity and Born charges with their ground state (20 atoms, 3×3×3 k-mesh, spin-polarised): 21 min on 16 vCPUs (Intel Xeon).", "Together these used 7.1 vCPU-hours."]}}